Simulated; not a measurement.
{"formula": "VPd9Sb2", "space_group": "P4/mmm", "property": "electric field gradients and quadrupole couplings", "method": {"name": "r²SCAN", "program": "our DFT code", "known_error": "In our tests on 74 crystals, none a known magnet or with a U, 83 quadrupole couplings lay typically 10% from the measured ones, but small ones can be far off, and in four salts with nearly degenerate d orbitals Fe's Mössbauer splittings were mostly 1.6 to 3 times too large."}, "notes": ["The gradients are for atoms at rest. Vzz is the tensor's principal value of largest size. A coupling is the size of eQVzz/h, for the isotope's tabulated quadrupole moment Q (Stone, IAEA, INDC(NDS)-0833, 2021). A site's number counts its element's sites in the structure's order.", "Spin–orbit coupling is left out, which can move the gradients at and beside Sb. In our tests it moved some heavy elements' by next to nothing, and Bi's in Bi₂Se₃ by over half.", "The gradients are those of the magnetic state, whose order, uneven filling of the orbitals or slight distortion can give a site a gradient or an asymmetry that the structure's symmetry forbids. Where it makes a site's atoms differ, the largest is given. An NQR line leaves out the hyperfine field of that order, which would split it.", "The remaining notes are on the crystal's structure and ground state.", "r²SCAN can give a metal moments that are too large, or that the real one lacks, and can choose the wrong order."], "caution": "Some of these results are doubtful; see the notes after them.", "structure": {"cell": {"a": 3.977, "c": 11.907}, "sites": [["V", "1a", 0, 0, 0], ["Pd", "1c", 0.5, 0.5, 0], ["Pd", "2e", 0, 0.5, 0.5], ["Pd", "2h", 0.5, 0.5, 0.3309], ["Pd", "4i", 0, 0.5, 0.1586], ["Sb", "2g", 0, 0, 0.328]], "relaxed_in": "r²SCAN", "starting_structure": "a calculated one from the Alexandria database"}, "values": {"sites": {"V": {"Vzz_1e21_V_per_m2": -2.33, "asymmetry": 0.0, "isotope": "51V", "quadrupole_coupling_size_MHz": 2.93, "highest_NQR_line_MHz": 0.629}, "Pd1": {"Vzz_1e21_V_per_m2": -5.89, "asymmetry": 0.0, "isotope": "105Pd", "quadrupole_coupling_size_MHz": 94.0, "highest_NQR_line_MHz": 28.2}, "Pd2": {"Vzz_1e21_V_per_m2": -8.99, "asymmetry": 0.16, "isotope": "105Pd", "quadrupole_coupling_size_MHz": 143, "highest_NQR_line_MHz": 42.8}, "Pd3": {"Vzz_1e21_V_per_m2": -8.96, "asymmetry": 0.0, "isotope": "105Pd", "quadrupole_coupling_size_MHz": 143, "highest_NQR_line_MHz": 42.9}, "Pd4": {"Vzz_1e21_V_per_m2": -7.64, "asymmetry": 0.21, "isotope": "105Pd", "quadrupole_coupling_size_MHz": 122, "highest_NQR_line_MHz": 36.2}, "Sb": {"Vzz_1e21_V_per_m2": 1.47, "asymmetry": 0.0, "Vzz_axis": "along c", "isotope": "121Sb", "quadrupole_coupling_size_MHz": 19.3, "highest_NQR_line_MHz": 5.78}}}, "ground_state": {"method": "r²SCAN", "program": "our DFT code", "energy_above_hull_meV_per_atom": 44, "magnetic_order": "antiferromagnetic"}, "notes_on_the_results": {"notes": ["By Löwdin's projections, Sb's p orbital along the axis of Vzz holds 1.05 electrons, and the two across it 1.05 each on average. These counts move charge from anions to cations, so they compare only between sites with like neighbours, and to about 0.03 electron. In our tests an imbalance of under 0.2 electron followed the gradient poorly.", "The gradient at Pd1, Pd2, Pd3 and Pd4 is what is left of large parts that cancel. In our repeats of gradients over 0.3 × 10²¹ V/m² that passed our other checks, our DFT code's and VASP's sizes differed by over a quarter at 3 of 36 sites of Pd and 12 of 55 of Pt.", "At V, Pd1, Pd2, Pd3 and Pd4, a coarser mesh of k-points may change the gradient by up to a quarter, or by 0.04 × 10²¹ V/m² where it is small."]}, "run_times": {"this_property": ["Our DFT code, r²SCAN single point with electric field gradients, 2 runs (24 atoms, spin-polarised): 88 s (243 k-points) and 2.2 min (512 k-points) on 16 vCPUs (Intel Xeon).", "Our DFT code, r²SCAN single point (24 atoms, 243 k-points, spin-polarised): 85 s on 16 vCPUs (AMD EPYC).", "Together these used 82 vCPU-minutes."]}}